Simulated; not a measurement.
{"formula": "Ta3MoS6", "space_group": "P6_322", "property": "magnetic moments under pressure", "method": {"name": "r²SCAN, from cells of slightly less and more volume with the shape and atoms relaxed, at 0 K", "program": "dft", "known_error": "In our tests of r²SCAN on three strongly magnetic metals, the net moment's fall with pressure was within 12% of the measured one in two of them, but three times too small in YFe₂, and in 29 crystals whose d ln m/d ln V was 1 or more, another meta-GGA found no magnetic order in half, and typically differed by a factor of two in the rest."}, "notes": ["The values leave out spin–orbit coupling.", "The remaining notes are on the crystal's structure and ground state.", "r²SCAN can give a metal moments that are too large, or that the real one lacks, and can choose the wrong order."], "caution": "The crystal's structure or ground state is in some doubt; see the notes after the results.", "structure": {"cell": {"a": 5.76, "c": 12.338}, "sites": [["Ta", "2a", 0, 0, 0], ["Ta", "4f", "1/3", "2/3", 0.5026], ["Mo", "2c", "1/3", "2/3", 0.25], ["S", "12i", 0.0024, 0.3339, 0.127]], "relaxed_in": "r²SCAN", "starting_structure": "a guess, made by putting other elements into another crystal's structure, and relaxing or resizing it with learned potentials"}, "values": {"log_moment_slope_with_log_volume": 1.4, "hydrostatic_bulk_modulus_GPa": 117}, "ground_state": {"method": "r²SCAN", "program": "dft", "energy_above_hull_meV_per_atom": 21, "magnetic_order": "antiferromagnetic"}, "notes_on_the_results": {"notes": ["With 2% less and more volume (steps of 0.02 in ln V), and the shape and atoms relaxed, in the same magnetic order, the pressure changes by +2.44 and −2.24 GPa, which is a bulk modulus of 117 GPa. Each 1% of volume changes a by 0.32% and c by 0.36%.", "The integral of the spin density's size, which is 0.12 μB per atom, changes by −2.83% when squeezed and by +2.76% when stretched, so d ln m/d ln V is 1.40.", "The remaining notes are on the crystal's structure and ground state.", "The ground state's bands, in r²SCAN, touch or overlap only slightly, and that functional can close a real gap."]}, "run_times": {"this_property": ["r²SCAN relaxation in a fixed cell, 6 runs (40 atoms, 120 k-points, spin-polarised): from 2.7 min (3 steps) to 12 min (4 steps) on 16 vCPUs, summing to 32 min."]}}